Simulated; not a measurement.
{"formula": "Sc5Mg2Rh2Cu", "space_group": "P4/mbm", "property": "relaxed structure and formation energy", "method": {"name": "r²SCAN", "program": "dft", "known_error": "On alloys and other crystals with few anions or none in our tests, it missed measured formation enthalpies by 0.05 eV per atom and volumes by 1.5% on average. Its competing phases and elements may have used any of our builds. Put on one zero, their energies agreed within 0.13 meV per atom in nine of ten, but about one magnetic run in fifty ended in another state."}, "notes": ["A learned potential took the relaxation's first steps, and DFT finished it. No distortion of lower symmetry was looked for, except any that an order of spins or orbitals brings, so the crystal may be unstable against one.", "The hull is built from a list of measured and predicted phases of these elements, in the same method. Most of those were relaxed by a learned potential and then loosely by DFT, which in a few left the potential's cell as it was.", "In our tests the cohesive energies of 22 transition metals missed by 0.4 eV per atom on average, and a compound carries its elements' errors in proportion.", "The states at the Fermi level are averaged over about 0.1 eV.", "A label such as Sc1 counts that element's sites, in the structure's order.", "The formation energy is relative to hcp Sc (ferromagnetic in r²SCAN, unlike the real metal; the moments lower that metal by about 40 meV per Sc atom), hcp Mg, fcc Rh and fcc Cu.", "Our list of phases has no other structure of this formula, so none was compared."], "structure": {"cell": {"a": 11.027, "c": 3.346}, "sites": [["Sc", "2c", 0, 0.5, 0.5], ["Sc", "8j", 0.067, 0.1975, 0.5], ["Mg", "4g", 0.1768, 0.6768, 0], ["Rh", "4g", 0.3678, 0.8678, 0], ["Cu", "2a", 0, 0, 0]], "relaxed_in": "r²SCAN", "before_relaxation": {"source": "a calculated one from the Alexandria database", "space_group": "P4/mbm", "cell": {"a": 10.997, "c": 3.42}, "sites": [["Sc", "2c", 0, 0.5, 0.5], ["Sc", "8j", 0.0684, 0.1978, 0.5], ["Mg", "4g", 0.1758, 0.6758, 0], ["Rh", "4g", 0.3683, 0.8683, 0], ["Cu", "2a", 0, 0, 0]]}}, "values": {"formation_energy_eV_per_atom": -0.449, "energy_above_hull_meV_per_atom": 54, "cohesive_energy_eV_per_atom": 4.28, "band_gap_eV": 0.0, "states_at_fermi_level_per_eV_per_atom": 0.78, "unenhanced_sommerfeld_coefficient_mJ_per_K2_per_mol_of_atoms": 1.83, "density_g_per_cm3": 4.43, "volume_Å3_per_atom": 20.34, "magnetic_order": "none", "dimensions_of_bonding": 3, "is_polar": false, "nearest_neighbours_Å": {"Sc–Rh": 2.62, "Sc–Cu": 2.84, "Mg–Rh": 2.98}, "neighbours": {"Sc1": "4 Rh at 2.66 Å, 4 Mg at 3.22 Å and 6 Sc (2 at 3.35 and 4 at 3.42 Å)", "Sc2": "2 Rh at 2.62 Å, 2 Cu at 2.84 Å, 5 Sc (2 at 3.25, 2 at 3.35 and 1 at 3.42 Å) and 4 Mg (2 at 3.29 and 2 at 3.46 Å)", "Mg": "3 Rh (1 at 2.98 and 2 at 3.44 Å), 10 Sc (2 at 3.22, 4 at 3.29 and 4 at 3.46 Å) and 2 Mg at 3.35 Å", "Rh": "6 Sc (4 at 2.62 and 2 at 2.66 Å), 3 Mg (1 at 2.98 and 2 at 3.44 Å) and 2 Rh at 3.35 Å", "Cu": "8 Sc at 2.84 Å [cube]"}, "shortest_distances_of_other_pairs_Å": {"Cu–Cu": 3.35}, "lowest_mixture_of_other_formulas": [{"formula": "Sc2Mg2Cu", "space_group": "I4/mmm", "share_of_atoms": 0.5, "formation_energy_eV_per_atom": -0.134, "structure_is_from": "Alexandria"}, {"formula": "ScRh", "space_group": "Pm-3m", "share_of_atoms": 0.286, "formation_energy_eV_per_atom": -1.075, "structure_is_from": "the Materials Project"}, {"formula": "Sc11Rh4", "space_group": "Fm-3m", "share_of_atoms": 0.214, "formation_energy_eV_per_atom": -0.601, "structure_is_by_analogy": true}], "energy_above_that_mixture_meV_per_atom": 54}, "notes_on_the_results": {"notes": ["No lower state came from starting with parallel or opposed spins."]}, "run_times": {"relaxation_and_ground_state": ["The learned potential PET-MAD, first guess at the structure, which DFT may not use (20 atoms): 12 s on 4 vCPUs (Intel Xeon).", "r²SCAN single point, 2 runs (20 atoms): 19 s (108 k-points, light settings) and 27 s (20 k-points, spin-polarised) on 4 vCPUs (Intel Xeon).", "r²SCAN single point, 10 runs: from 11 s (20 atoms, 108 k-points, spin-polarised, light settings) to 46 s (40 atoms, 54 k-points, spin-polarised, light settings) on 16 vCPUs, summing to 3.6 min.", "r²SCAN relaxation, 2 runs (20 atoms): 24 s (108 k-points, 6 steps) and 38 s (256 k-points, 5 steps) on 16 vCPUs (Intel Xeon).", "r²SCAN single point with band energies (20 atoms, 108 k-points, bands at 84 k-points): 34 s on 16 vCPUs (Intel Xeon).", "Together these used 87 vCPU-minutes."]}}